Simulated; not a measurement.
{"formula": "Cs2RbMn2F7", "space_group": "I4/mmm", "property": "band gap", "method": {"name": "HSE06, without phonons or spin–orbit coupling", "program": "dft"}, "notes": ["Whether the gap is direct is judged in the zone of the magnetic cell, which is twice as large as the crystal's primitive cell and folds its bands.", "Excitations within a partly filled d shell can absorb light far below this gap.", "The remaining notes are on the crystal's structure and ground state.", "r²SCAN+U can choose the wrong magnetic order, or give one to a crystal that really has none."], "values": {"band_gap_eV": 5.34, "gap_type": "indirect", "least_direct_gap_eV": 5.37, "sizes_of_the_largest_moments_within_atomic_spheres_μB": {"Mn": 4.25}}, "structure": {"cell": {"a": 4.298, "c": 23.181}, "sites": [["Cs", "4e", 0, 0, 0.1849], ["Rb", "2a", 0, 0, 0], ["Mn", "4e", 0, 0, 0.4089], ["F", "2b", 0, 0, 0.5], ["F", "4e", 0, 0, 0.3181], ["F", "8g", 0, 0.5, 0.0899]], "relaxed_in": "r²SCAN+U (U = 1.7 eV on Mn)", "starting_structure": "a calculated one from the Alexandria database"}, "ground_state": {"method": "r²SCAN+U", "program": "dft", "energy_above_hull_meV_per_atom": 1, "band_gap_eV": 4.37, "magnetic_order": "antiferromagnetic"}, "notes_on_the_results": {"on_the_method": {"known_error": "We have no test on such salts of divalent manganese, and in our tests on ten ionic halides without moments, to which it gave 4 to 6 eV, HSE06 was 1.1 to 2.6 eV narrower than the measured band gap."}}, "run_times": {"this_property": ["HSE06 single point with band energies (24 atoms, 15 k-points, bands at 7 k-points, spin-polarised): 67 s on 16 vCPUs (AMD EPYC)."]}}